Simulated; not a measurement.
{"formula": "CaPtSn2", "space_group": "Cmcm", "property": "orbital make-up of the electronic states", "method": {"name": "r²SCAN, with Löwdin's projections of the states", "program": "our DFT code", "known_error": "In our tests on 61 crystals, our DFT code and VASP agreed within 0.05 eV on a centre and 1 point on a share nine times in ten, but another choice of orbitals often changes a share by 10 to 60% of itself, and typically moves a centre by 0.1 eV, or by 0.3 for an early metal's d and 0.7 for a metal's p."}, "notes": ["Our DFT code projects the states on free atoms' orbitals, made orthogonal by Löwdin's method, and our own script averages over energy, so counts and shares are approximate.", "A shell's centre is the mean energy of the middle 80% of its filled states, over all its element's atoms, and its marks are the means around their 10% and 90% points. Its count includes its share of the bonds, so a formally empty shell has one too.", "Energies are from the Fermi level, and states are counted down to −12 eV, or −17 for Sn 5s and Sn 5p. A shell may have gaps between its marks, so its centre is a mean and needn't be a level. Weight in a distant band can pull a mark far out, and the centre too.", "Densities of states are of both spins, and are converged to about 5%, except beside narrow peaks and in dips. Those at the Fermi level are averaged over about 0.1 eV, so beside a steep edge they take in its tail.", "The rest of the states lies in shells that aren't named, such as most elements' outer s, or in no orbital, as between the atoms. Most metals' empty p shells aren't projected on, so their neighbours' counts and shares take in part of that weight.", "The empty d shell of Ca is projected on for the shares, and not for the counts.", "The d shell of Ca is wide enough to take in part of the neighbours' states, so its weight at the Fermi level can be too high.", "These states are calculated without spin–orbit coupling, which would split Pt 5d and Sn 5p."], "caution": "The crystal's structure or ground state is in some doubt; see the notes after the results.", "values": {"filled_shells": {"Pt 5d": {"electrons_per_atom": 9.1, "centre_eV": -3.84, "lower_mark_eV": -5.3, "upper_mark_eV": -2.3}, "Sn 5s": {"electrons_per_atom": 1.6, "centre_eV": -7.65, "lower_mark_eV": -10.2, "upper_mark_eV": -2.2}, "Sn 5p": {"electrons_per_atom": 3.0, "centre_eV": -3.39, "lower_mark_eV": -7.1, "upper_mark_eV": -0.8}}, "states_at_the_fermi_level_per_eV_per_atom": 0.29, "mean_states_per_eV_per_atom_in_ranges_from_the_fermi_level": {"−1.5 to 0 eV": 0.36, "−0.3 to 0 eV": 0.29, "0 to 0.3 eV": 0.32, "0 to 1.5 eV": 0.39}, "shares_at_the_fermi_level_percent": {"Sn 5p": 44, "Ca 3d": 18, "Pt 5d": 15, "Sn 5s": 13, "the rest": 9}, "states_at_the_fermi_level_per_eV_per_atom_of_its_element": {"Ca 3d": 0.21, "Pt 5d": 0.18, "Sn 5s": 0.075, "Sn 5p": 0.25}}, "structure": {"cell": {"a": 4.386, "b": 11.175, "c": 7.549}, "sites": [["Ca", "4c", 0, 0.0697, 0.25], ["Pt", "4c", 0, 0.7959, 0.25], ["Sn", "8f", 0, 0.3574, 0.0441]], "relaxed_in": "r²SCAN", "starting_structure": "a calculated one from the Open Quantum Materials Database"}, "ground_state": {"method": "r²SCAN", "program": "our DFT code", "energy_above_hull_meV_per_atom": 7, "magnetic_order": "none"}, "notes_on_the_results": {"notes": ["Within 1.5 eV of the Fermi level the density of states, per eV and atom and averaged over about 0.1 eV, is highest (0.71) at the upper end of that range. Within 1.5 eV of the Fermi level it is lowest (0.28) at +0.55 eV.", "The remaining notes are on the crystal's structure and ground state.", "Learned potentials relaxed some other structures of this formula and put them higher, and DFT didn't calculate them, so one may still be lower."]}, "run_times": {"this_property": ["Our DFT code, r²SCAN single point with density of states, 2 runs (8 atoms, 405 k-points, 2,304-point k-mesh for the density of states): 23 to 24 s each on 16 vCPUs (AMD EPYC).", "Of these, the runs added for the analysis of the shells (methods run: r²SCAN) used 6.4 vCPU-minutes.", "Of these, the runs added for the analysis of the Fermi level (methods run: r²SCAN) used 6.1 vCPU-minutes.", "A calculation may also rest on runs that weren't added for it."]}}